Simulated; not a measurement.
{"formula": "Cs3UF8", "space_group": "P6_3mc", "property": "magnetic ordering temperature, exchange couplings and magnons", "method": {"name": "r²SCAN+U (U = 1 eV on uranium) fit to collinear orders' energies, with a classical Monte Carlo", "program": "The DFT code and UppASD 6.0.2", "known_error": "Our tests had too few crystals with such spins to give its error."}, "notes": ["These values belong to the calculated collinear order, which may well not be the real one, and another order would have others.", "The couplings are from the energies of collinear orders, with the relaxed crystal held. 10 runs were made, in cells of up to 48 atoms. The k-meshes have 12 to 36 points.", "The remaining notes are on the crystal's structure and ground state.", "The ground state's moments on uranium are the spins alone, without the orbital moments that spin–orbit coupling brings. The real moments on uranium, and their order, may be quite different, or they may vanish.", "In our tests on UO₂, CeO₂ and CeF₃, the gap in r²SCAN+U was about 1 to 3 eV too narrow (against the measured gaps in Chen and Kaltsoyannis, J. Phys. Chem. C 126, 11426, 2022; Lukens et al., Chemical Science, 2023; and Itoh et al., Journal of Luminescence, 2009).", "With spin–orbit coupling a gap in r²SCAN+U is usually too narrow, so it needn't be nearer the real one than the gap without.", "r²SCAN+U can choose the wrong magnetic order, or give one to a crystal that really has none."], "caution": "Some of these results are doubtful; see the notes after them.", "structure": {"cell": {"a": 9.142, "c": 7.067}, "sites": [["Cs", "6c", 0.1557, 0.8443, 0], ["U", "2b", "1/3", "2/3", 0.503], ["F", "2a", 0, 0, 0.2409], ["F", "2b", "1/3", "2/3", 0.1889], ["F", "6c", 0.204, 0.796, 0.4143], ["F", "6c", 0.4389, 0.5611, 0.6879]], "relaxed_in": "r²SCAN+U (U = 1 eV on uranium)", "starting_structure": "a guess, made by putting other elements into another crystal's structure, and relaxing or resizing it with learned potentials"}, "values": {"curie_temperature_K": null}, "ground_state": {"method": "r²SCAN+U", "program": "dft", "energy_above_hull_meV_per_atom": 0, "magnetic_order": "ferromagnetic", "kind_of_order_is_decided_in_this_method": false}, "notes_on_the_results": {"notes": ["Because of the f moments of U, none of the figures below is given as a value.", "They are fitted to E = −Σ J e·e over pairs of unit vectors, so a positive J favours parallel spins. There are 3 couplings, out to 9.1 Å, which take in those of longer bonds. The fit misses the energies by 0.00 meV per spin, where those energies span 0.04 meV per spin. The spins are U 1.0 μB, by the orders' net moments. Spin–orbit coupling is left out, and the functional describes the f moments of U badly, so what follows may be far from the truth.", "No coupling reaches 0.01 meV, so its spins are as good as free, and there are no values.", "The remaining notes are on the crystal's structure and ground state.", "The magnetic order is undecided, since the lowest states are too close to rank with confidence."]}, "run_times": {"this_property": ["r²SCAN+U single point, 8 runs (48 atoms, spin-polarised): from 58 s (12 k-points) to 2.8 min (16 k-points) on 16 vCPUs (Intel Xeon), summing to 14 min.", "r²SCAN+U single point, 2 runs (24 atoms, 36 k-points, spin-polarised): 2.2 to 2.5 min each on 4 vCPUs (Intel Xeon).", "Together these used 4.0 vCPU-hours."]}}